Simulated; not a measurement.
{"formula": "BaGa2H2", "space_group": "P-3m1", "property": "orbital make-up of the electronic states", "method": {"name": "r²SCAN, with Löwdin's projections of the states", "program": "our DFT code", "known_error": "In our tests on 61 crystals, our DFT code and VASP agreed within 0.05 eV on a centre and 1 point on a share nine times in ten, but another choice of orbitals often changes a share by 10 to 60% of itself, and typically moves a centre by 0.1 eV, or by 0.3 for an early metal's d and 0.7 for a metal's p."}, "notes": ["Our DFT code projects the states on free atoms' orbitals, made orthogonal by Löwdin's method, and our own script averages over energy, so counts and shares are approximate.", "A shell's centre is the mean energy of the middle 80% of its filled states, over all its element's atoms, and its marks are the means around their 10% and 90% points. Its count includes its share of the bonds, so a formally empty shell has one too.", "Energies are from the Fermi level, and states are counted down to −12 eV, or −17 for Ba 5p, Ga 4s and Ga 4p. A shell may have gaps between its marks, so its centre is a mean and needn't be a level. Weight in a distant band can pull a mark far out, and the centre too.", "Densities of states are of both spins, and are converged to about 5%, except beside narrow peaks and in dips. Those at the Fermi level are averaged over about 0.1 eV, so beside a steep edge they take in its tail.", "The rest of the states lies in shells that aren't named, such as most elements' outer s, or in no orbital, as between the atoms. Most metals' empty p shells aren't projected on, so their neighbours' counts and shares take in part of that weight.", "The empty d shell of Ba is projected on for the shares, and not for the counts.", "The d shell of Ba is wide enough to take in part of the neighbours' states, so its weight at the Fermi level can be too high.", "These states are calculated without spin–orbit coupling, which would split Ba 5p."], "values": {"filled_shells": {"Ba 5p": {"electrons_per_atom": 6.0, "centre_eV": -13.92, "lower_mark_eV": -14.2, "upper_mark_eV": -12.6}, "Ga 4s": {"electrons_per_atom": 1.1, "centre_eV": -6.87, "lower_mark_eV": -9.0, "upper_mark_eV": -2.9}, "Ga 4p": {"electrons_per_atom": 2.4, "centre_eV": -3.1, "lower_mark_eV": -8.3, "upper_mark_eV": -1.0}, "H 1s": {"electrons_per_atom": 1.2, "centre_eV": -4.96, "lower_mark_eV": -8.0, "upper_mark_eV": -2.9}}, "states_at_the_fermi_level_per_eV_per_atom": 0.038, "mean_states_per_eV_per_atom_in_ranges_from_the_fermi_level": {"−1.5 to 0 eV": 0.16, "−0.3 to 0 eV": 0.027, "0 to 0.3 eV": 0.045, "0 to 1.5 eV": 0.15}, "shares_at_the_fermi_level_percent": {"Ga 4p": 52, "Ba 5d": 43, "H 1s": 2, "Ga 4s": 1, "the rest": 2}, "states_at_the_fermi_level_per_eV_per_atom_of_its_element": {"Ba 5d": 0.082, "Ga 4s": 0.001, "Ga 4p": 0.049, "H 1s": 0.002}}, "structure": {"cell": {"a": 4.513, "c": 4.96}, "sites": [["Ba", "1a", 0, 0, 0], ["Ga", "2d", "1/3", "2/3", 0.468], ["H", "2d", "1/3", "2/3", 0.131]], "relaxed_in": "r²SCAN", "starting_structure": "a measured one, of the deuterated compound, from the Crystallography Open Database"}, "ground_state": {"method": "r²SCAN", "program": "our DFT code", "energy_above_hull_meV_per_atom": 0, "magnetic_order": "none"}, "notes_on_the_results": {"notes": ["Within 1.5 eV of the Fermi level the density of states, per eV and atom and averaged over about 0.1 eV, is highest (0.31) at the lower end of that range. Within 1.5 eV of the Fermi level it is lowest (0.025) at −0.10 eV."]}, "run_times": {"this_property": ["Our DFT code, r²SCAN single point with density of states, 2 runs (5 atoms, 567 k-points, 3,757-point k-mesh for the density of states): 14 to 17 s each on 4 vCPUs (AMD EPYC).", "Of these, the runs added for the analysis of the shells (methods run: r²SCAN) used 68 vCPU-seconds.", "Of these, the runs added for the analysis of the Fermi level (methods run: r²SCAN) used 56 vCPU-seconds.", "A calculation may also rest on runs that weren't added for it."]}}